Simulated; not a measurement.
{"formula": "YBO3", "space_group": "P-1", "property": "effective masses", "method": {"name": "r²SCAN without spin–orbit coupling or phonons, as the bare bands' conductivity masses, averaged over each edge's carriers at 300 K", "program": "The DFT code and BoltzTraP2 26.3.1", "known_error": "In our tests against HSE06 with spin–orbit coupling, r²SCAN's mean masses were 8% off for the electrons of 12 semiconductors and 13% off for the holes of nine, which were mostly too light."}, "notes": ["A carrier's mass is the harmonic mean over directions.", "The distance to the next band is the least at one k-point, among the states within 0.1 eV of the edge.", "Coordinates of k are in the reciprocal axes of the conventional cell.", "The remaining notes are on the crystal's structure and ground state.", "The gap in r²SCAN is typically 20 to 30% too narrow, by our tests."], "structure": {"cell": {"a": 6.132, "b": 6.361, "c": 6.36, "alpha": 92.44, "beta": 107.81, "gamma": 107.58}, "sites": [["Y", "2i", 0.0507, 0.2699, 0.3399], ["Y", "2i", 0.4412, 0.8182, 0.2215], ["B", "2i", 0.0213, 0.2388, 0.785], ["B", "2i", 0.4828, 0.2788, 0.2664], ["O", "2i", 0.0392, 0.775, 0.027], ["O", "2i", 0.0897, 0.6446, 0.3699], ["O", "2i", 0.1531, 0.1255, 0.7179], ["O", "2i", 0.3693, 0.1282, 0.3852], ["O", "2i", 0.3832, 0.7957, 0.8396], ["O", "2i", 0.4391, 0.474, 0.2573]], "relaxed_in": "r²SCAN", "starting_structure": "a guess, made by putting other elements into another crystal's structure, and relaxing or resizing it with learned potentials"}, "values": {"electron_mass_mₑ": 3.0, "electron_masses_by_direction_mₑ": {"at 21° from [011]": 2.2, "at 8° from [11−1]": 3.0, "at 6° from [101]": 4.7}, "electron_density_of_states_mass_mₑ": 4.7, "effective_density_of_conduction_states_at_300_K_per_cm3": 2.5e+20, "conduction_bottom_at": "zone-boundary point k = (0.5, 0, −0.5)", "distance_to_the_next_conduction_band_eV": 0.18, "hole_mass_mₑ": 2.5, "hole_masses_by_direction_mₑ": {"at 6° from [1−1−1]": 1.3, "at 5° from [01−1]": 3.0, "at 20° from [111]": 12}, "hole_density_of_states_mass_mₑ": 3.3, "effective_density_of_valence_states_at_300_K_per_cm3": 1.5e+20, "valence_top_at": "Γ", "distance_to_the_next_valence_band_eV": 0.18}, "ground_state": {"method": "r²SCAN", "program": "dft", "energy_above_hull_meV_per_atom": 23, "magnetic_order": "none"}, "notes_on_the_results": {"notes": ["The remaining notes are on the crystal's structure and ground state.", "The crystal lies 23 meV per atom above another structure of this formula, one from the Materials Project in space group Cmcm."]}, "run_times": {"this_property": ["r²SCAN single point with band energies, 5 runs (20 atoms, 48 k-points): from 10 s (bands at 123 k-points) to 15 s (bands at 320 k-points) on 16 vCPUs (AMD EPYC), summing to 63 s.", "BoltzTraP2, band interpolation and Boltzmann transport (20 atoms, 7 bands, 660 irreducible k-points): 13 s on 4 vCPUs (AMD EPYC).", "Together these used 18 vCPU-minutes."]}}